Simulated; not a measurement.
{"formula": "La5AgTe4", "space_group": "Immm", "property": "Bader charges", "method": {"name": "r²SCAN+rVV10, with Bader's analysis of the density", "program": "our DFT code", "known_error": "In our tests on over 100 crystals, our DFT code's and VASP's mean charges of an element differed by 0.01 e in the median, and by about 0.3 e at most, in perchlorates, where our DFT code's match a calculation with all the electrons."}, "notes": ["Sites are numbered by element in the order of the structure's list, and are given only where an element's atoms differ by 0.05 e or more.", "A Bader charge is not an oxidation state: in a salt it's usually smaller, and in an alloy it also counts how the atoms share the space.", "Our own script averages the atoms' charges, and gives any maximum of the density on a bond between two like atoms of a non-metal or metalloid to those atoms.", "Electrons between the atoms, as in an electride, count as an atom's unless the density has a maximum there.", "The values leave out spin–orbit coupling."], "values": {"mean_charges_e": {"Ag": -1.61, "La": 1.49, "Te": -1.45}, "charges_of_unlike_sites_e": {"La1": 1.45, "La2": 1.47, "La3": 1.52}, "mean_basin_volumes_Å3": {"Ag": 38.3, "La": 25.0, "Te": 42.2}}, "structure": {"cell": {"a": 4.481, "b": 6.468, "c": 22.946}, "sites": [["Ag", "2a", 0, 0, 0], ["La", "2d", 0.5, 0, 0.5], ["La", "4j", 0.5, 0, 0.0948], ["La", "4j", 0.5, 0, 0.3001], ["Te", "4i", 0, 0, 0.1979], ["Te", "4i", 0, 0, 0.3992]], "relaxed_in": "r²SCAN+rVV10", "starting_structure": "a calculated one from the Alexandria database"}, "ground_state": {"method": "r²SCAN+rVV10", "program": "our DFT code", "energy_above_hull_meV_per_atom": 31, "magnetic_order": "none"}, "run_times": {"this_property": ["Our DFT code, r²SCAN+rVV10 single point with Bader charges (10 atoms, 336 k-points): 23 s on 16 vCPUs (AMD EPYC)."]}}